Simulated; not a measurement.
{"formula": "KCm2F8", "space_group": "C2/m", "property": "magnetic ground state among collinear orders", "method": {"name": "r²SCAN", "program": "dft", "known_error": "On compounds of Ce, Yb and the actinides in our tests, it told rightly whether a magnet has a net moment or is an antiferromagnet in 29 of 41, and gave moments to 30 of 43 that have no magnetic order."}, "notes": ["The moments are spins alone, and a site's is that within a sphere whose radius is about 0.4 of its atom's shortest bond.", "The values with spin–orbit coupling rest on a further run, with no atom moved and the spins started along c. All the others leave it out.", "The polarisation is averaged over about 0.1 eV.", "Nearly all the compounds of Cm from which the hull is built are copies of like elements' compounds, so a missing competing phase is likelier than usual.", "A partly filled 5f shell has several states in r²SCAN, and a calculation can end in one that is up to 0.1 eV per atom above the lowest, with another gap and another ranking of the magnetic orders.", "The moments on curium are the spins alone, without the orbital moment, which opposes the spin and is usually as large or larger. The real moments on curium, and their order, may be quite different, or they may vanish.", "r²SCAN can choose the wrong magnetic order in a metal."], "caution": "Some of these results are doubtful; see the notes after them.", "values": {"magnetic_order": "ferromagnetic", "kind_of_order_is_decided_in_this_method": false, "net_moment_μB_per_formula_unit": 13.0, "magnetisation_T": 0.92, "site_moments_μB": {"Cm": 6.03}, "spin_polarisation_at_fermi_level_percent": 100, "whole_band_gap_of_the_insulating_spin_eV": 5.53, "with_spin_orbit": {"sizes_of_spin_moments_μB": {"Cm": 5.82}, "net_spin_moment_μB_per_formula_unit": 12.63}, "without_it_on_the_same_k_points": {"sizes_of_spin_moments_μB": {"Cm": 6.03}, "net_spin_moment_μB_per_formula_unit": 13.0}, "list_of_orders": [{"order": "parallel spins", "energy_meV_per_magnetic_atom": 0}, {"order": "spins opposed in all of the Cm–Cm pairs at 3.80 Å, none at 3.87 Å and none at 4.38 Å", "energy_meV_per_magnetic_atom": 1.5}, {"order": "spins opposed in all of the Cm–Cm pairs at 3.80 Å, none at 3.87 Å and all at 4.38 Å", "energy_meV_per_magnetic_atom": 3.3}, {"order": "spins opposed in none of the Cm–Cm pairs at 3.80 Å, none at 3.87 Å and all at 4.38 Å", "energy_meV_per_magnetic_atom": 3.7}]}, "structure": {"cell": {"a": 7.077, "b": 10.727, "c": 4.377, "beta": 99.32}, "sites": [["K", "2a", 0, 0, 0], ["Cm", "4h", 0, 0.3231, 0.5], ["F", "4g", 0, 0.2627, 0], ["F", "4i", 0.3915, 0, 0.2311], ["F", "8j", 0.1907, 0.1444, 0.5719]], "relaxed_in": "r²SCAN", "starting_structure": "a guess, made by putting other elements into another crystal's structure, with its cell estimated from like compounds, by learned potentials and a fit to DFT's volumes"}, "ground_state": {"method": "r²SCAN", "program": "dft", "energy_above_hull_meV_per_atom": 0}, "notes_on_the_results": {"notes": ["By their coarse meshes of k-points, the list's energies can be several meV off.", "The magnetic order is undecided, since the lowest states are too close to rank with confidence. One of them has opposed spins and no net moment, and the values are for another. The pairs that F bridges at over 140° are Cm–F–Cm at 4.38 Å (147°).", "This is the lowest state found from 13 collinear starts. The list's distances and energies, per Cm, are from rougher runs with fewer k-points, on the structure relaxed from parallel spins. With the full k-points, and relaxed only where that promised a gain, the best other state lies 1.7 meV per Cm higher. The list leaves out further states, from +7.7 up.", "The ground state's Fermi level lies about 0.2 eV below a gap of about 3.8 eV, with 1 hole between them for every 11 atoms. It is a half-metal, with its gap in the minority spin. r²SCAN puts the filled 5f levels of curium too high and the empty ones too low, which can close a gap, and then makes its magnetic order and spin polarisation unreliable. Such salts are usually insulators, so the real crystal may well have a gap."]}}